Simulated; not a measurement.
{"formula": "MgTi2O5", "space_group": "Cmc2_1", "property": "relaxed structure and formation energy", "method": {"name": "r²SCAN", "program": "dft", "known_error": "On oxides and halides in our tests, it missed measured formation enthalpies by 0.07 eV per atom and volumes by 1% on average. Its competing phases and elements may have used one too. Put on one zero, their energies agreed within 0.13 meV per atom in nine of ten, but about one magnetic run in fifty ended in another state."}, "notes": ["A learned potential took the relaxation's first steps, and DFT finished it. No distortion of lower symmetry was looked for, except any that an order of spins or orbitals brings, so the crystal may be unstable against one.", "The hull is built from a list of measured and predicted phases of these elements, in the same method. Most of those were relaxed by a learned potential and then loosely by DFT, which in a few left the potential's cell as it was.", "In our tests the cohesive energies of 22 transition metals missed by 0.4 eV per atom on average, and a compound carries its elements' errors in proportion.", "A label such as Ti1 counts that element's sites, in the structure's order.", "The formation energy is relative to hcp Mg, ω-Ti (lower in r²SCAN than its usual form) and O₂ molecules.", "The relaxed crystal is itself among the listed phases, one from the Materials Project.", "In a wide-gap oxide of Ti, V, Nb, Ta, Mo or W, the gap in r²SCAN is typically 0 to 15% below the measured edge of absorption, by our tests."], "values": {"formation_energy_eV_per_atom": -3.252, "energy_above_hull_meV_per_atom": 23, "cohesive_energy_eV_per_atom": 6.41, "band_gap_eV": 3.25, "gap_is_direct": false, "least_direct_gap_eV": 3.28, "density_g_per_cm3": 3.66, "volume_Å3_per_atom": 11.34, "magnetic_order": "none", "dimensions_of_bonding": 3, "is_polar": true, "nearest_neighbours_Å": {"Ti–O": 1.86, "Mg–O": 1.96}, "neighbours": {"Mg": "6 O at 1.96 to 2.24 Å", "Ti1 and Ti2": "6 O at 1.86 to 2.15 Å", "O1": "2 Ti at 1.86 and 1.91 Å and 1 Mg at 2.08 Å", "O2": "2 Ti at 1.86 and 1.92 Å and 1 Mg at 1.96 Å", "O3 and O5": "3 Ti at 1.94 to 2.15 Å and 1 Mg at 2.23 to 2.24 Å", "O4": "2 Mg at 1.97 Å and 2 Ti at 1.98 and 2.05 Å"}, "shortest_distances_of_other_pairs_Å": {"Mg–Ti": 2.99, "Ti–Ti": 3.03, "Mg–Mg": 3.74}, "lowest_mixture_of_other_formulas": [{"formula": "MgTiO3", "space_group": "R-3", "share_of_atoms": 0.625, "formation_energy_eV_per_atom": -3.241, "structure_is_from": "the Materials Project"}, {"formula": "TiO2", "space_group": "I4_1/amd", "share_of_atoms": 0.375, "formation_energy_eV_per_atom": -3.326, "structure_is_from": "the Materials Project"}], "energy_above_that_mixture_meV_per_atom": 21}, "measured": ["Measured on MgTi2O5 (Cmcm): band gap 3.6 eV (298 K).", "Measured on MgTi2O5 (alloy, Cmcm): band gap 3.4 eV.", "Measured on MgTi2O5 (Cmcm): density 3.66 g/cm³.", "Measured on MgTi2O5 (Cmcm): formation enthalpy -2509 kJ/mol, or -3.251 eV/atom (298 K, NIST-JANAF thermochemical tables).", "Measured on MgTi2O5 (Cmcm): formation enthalpy -2509 kJ/mol (298 K, NIST-JANAF thermochemical tables).", "Measured on MgTi2O5 (Cmcm): formation enthalpy -2509.3 kJ/mol, or -3.251 eV/atom (298 K, solution calorimetry).", "Measured on MgTi2O5 (Cmcm): volume 11.37 Å³/atom (diffraction)."], "structure": {"cell": {"a": 3.742, "b": 9.848, "c": 9.85}, "sites": [["Mg", "4a", 0, 0.1438, 0], ["Ti", "4a", 0, 0.1348, 0.3787], ["Ti", "4a", 0, 0.1852, 0.6824], ["O", "4a", 0, 0.043, 0.8141], ["O", "4a", 0, 0.0482, 0.5527], ["O", "4a", 0, 0.2539, 0.1974], ["O", "4a", 0, 0.2935, 0.5129], ["O", "4a", 0, 0.3186, 0.8549]], "relaxed_in": "r²SCAN", "before_relaxation": {"source": "a calculated one from the Materials Project", "space_group": "Cmc2_1", "cell": {"a": 3.776, "b": 9.968, "c": 9.949}, "sites": [["Mg", "4a", 0, 0.1422, 0], ["Ti", "4a", 0, 0.1351, 0.378], ["Ti", "4a", 0, 0.1858, 0.6818], ["O", "4a", 0, 0.0414, 0.8129], ["O", "4a", 0, 0.0497, 0.5519], ["O", "4a", 0, 0.2542, 0.1977], ["O", "4a", 0, 0.2945, 0.514], ["O", "4a", 0, 0.3174, 0.8547]]}}, "notes_on_the_results": {"notes": ["Through its 6 O, Mg shares edges with 6 Ti, and corners with 2 Mg (Mg–O–Mg 143°) and 2 Ti. Through its 6 O, each Ti shares edges with 3 Mg and 3 Ti, and corners with 1 Mg and 3 Ti (Ti–O–Ti 143 to 157°).", "The crystal lies 23 meV per atom above another structure of this formula, one from the Materials Project in space group Cmcm. That structure has a formation energy of −3.275 eV per atom and 11.4 Å³ per atom, and is listed with 16 atoms in its primitive cell. On its own mesh of k-points, that structure's gap is 3.3 eV in r²SCAN.", "The TiO₂ in the mixture lies 14 meV per atom below its usual form, which is in space group P4_2/mnm (COD 9001681).", "No moments survive from a start with parallel spins.", "The band gap is indirect, from a point near k = (0.24, 0, 0) to Γ. The least direct gap lies at Γ. Here k is in the reciprocal axes of the conventional cell."]}, "run_times": {"relaxation_and_ground_state": ["The learned potential PET-MAD, first guess at the structure, which DFT may not use (16 atoms): 11 s on 4 vCPUs (Intel Xeon).", "r²SCAN single point, 2 runs (16 atoms): 14 s (48 k-points, spin-polarised) and 23 s (240 k-points) on 4 vCPUs (AMD EPYC).", "r²SCAN relaxation (16 atoms, 48 k-points, 5 steps): 14 s on 4 vCPUs (AMD EPYC).", "r²SCAN single point with band energies (16 atoms, 48 k-points, bands at 85 k-points): 11 s on 16 vCPUs (Intel Xeon).", "r²SCAN single point with band energies (16 atoms, 48 k-points, bands at 11 k-points): 9 s on 4 vCPUs (AMD EPYC).", "Together these used 7.7 vCPU-minutes."]}}